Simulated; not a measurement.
{"fragment": "Al(CH3CH(CH2)CH3)3F", "formula": "AlC12H27F", "abbreviations": {"CH3CH(CH2)CH3": "isobutyl, C4H9"}, "face": "IrAl(110)", "about": "Part of a network of reactions for the thermal atomic layer deposition of IrAl on itself. The slab was cut from the crystal at rev-vdW-DF2's lattice (a = 3.006 Å), and is 6.5 Å thick, with its lowest 50% of atoms held and Al and Ir outermost. In rev-vdW-DF2 it had the lowest surface energy, by only 1 to 3%, of 8 endings of 5 low-index faces that aren't polar, each in its smallest cell, at chemical potentials midway between those of the film's equilibria with its two neighbouring solids. In rev-vdW-DF2's tests of this slab with Cl, CO and an adatom, a finer k-mesh than the energies' moved an energy of adsorption by up to 0.04 eV (2.2%), a wider cell (where the site was the same) by 0.02 eV (1.0%), and more held layers by 0.08 eV (4.1%), where the percentages are of those energies' mean size.", "method": "Plane-wave PAW DFT. rev-vdW-DF2 made the structures and vibrations, from starts that learned potentials proposed, and r²SCAN+rVV10, optB88-vdW and RPBE are single points on those structures. optB88-vdW is close kin to rev-vdW-DF2, so their agreement shows little, and RPBE has no dispersion, so it binds large fragments too weakly. A star marks what is adsorbed. Each fragment is alone in its cell on a clean face, where a film that grows is crowded and rough. Energies are electronic, with no zero-point energy unless they say so. The slab is Al56Ir56, with its lowest 56 atoms held, in a cell of 1.79 nm² by 27.5 Å, with a dipole correction. Its k-mesh is 2×2 shifted for structures and 2×2 shifted for energies, which are extrapolated from a Gaussian smearing of 0.2 eV. Each energy had a search for lower electronic states. rev-vdW-DF2's also tested for a magnet, and the other methods have spin only where it found one. Free molecules and solids were relaxed in rev-vdW-DF2 too, in cells and meshes of their own, and each method has one cutoff for them and the slab. Atoms count as bonded within 1.22 times the sum of their covalent radii plus 0.1 Å, and hollows of different stacking aren't told apart. Wavenumbers are with the slab held still, so by the reduced mass the stretch of a bond to one of its atoms is too low, by up to about half where that atom is much the lighter.", "search": "The learned potential PET-MAD relaxed 112 starts, which were made by docking it at random sites. It then tried 96 changes to the lowest. Another learned potential relaxed 144 more starts. DFT relaxed 4 of the proposed structures.", "known_errors": ["Against 9 binding energies of H, O and small molecules on Ru, Rh and Ir, derived from measurements, the mean absolute error was 0.33 eV (29% of the mean size) in rev-vdW-DF2, 0.49 (43%) in r²SCAN+rVV10, 0.33 (29%) in optB88-vdW and 0.29 (25%) in RPBE. In rev-vdW-DF2, all of them were too strong. RPBE's error is mostly that of NH₃ and two alkanes, which it binds too weakly or not at all. In rev-vdW-DF2, 7 differences between them of over 0.2 eV (0.61 on average) were 25% off, and 100% had the right sign. So rev-vdW-DF2 missed our pass mark (0.2 eV and 25%, with differences under 50% off and 85% right in sign). Trends between faces are barely tested. No measured case had a halogen, a precursor or a large ligand, or was on Mo or a compound.", "In all 26 whole reactions that were checked against tabulated enthalpies (of metal halides, carbonyls and RuO₄), all four methods put the way from the gaseous precursor to the film too far uphill, by a mean 1.6 to 1.9 eV a molecule (47% to 57% of the mean size). Their spread doesn't show this error, and how it's shared among the steps is unknown.", "A random 75 early fragments were searched again, about three times as hard and from another seed. In rev-vdW-DF2 that found a state over 0.1 eV lower (3% of a mean formation energy) in 6 of them, by at most 0.8 eV. The larger ones among them had had about 50 to 65 starts on PET-MAD, where later ones have 112."], "first_starts_that_became_something_else_on_PET-MAD": {"Al(CH3CH(CH2)CH3)2F* + CH3CH(CH2)CH3*": 28, "Al(CH3CH(CH2)CH3)3* + F*": 7, "Al(CH3CH(CH2)CH3)2* + CH3CH(CH2)CH3* + F*": 1, "Al(CH3CH(CH2)CH3)F* + 2 CH3CH(CH2)CH3*": 1}, "formation_energy_eV": {"reaction": "Al(solid) + 12 CH4(g) + HF(g) → Al(CH3CH(CH2)CH3)3F* + 11 H2(g)", "rev-vdW-DF2": 4.67, "r²SCAN+rVV10": 5.27, "optB88-vdW": 4.17, "RPBE": 8.82, "range": "4.65 eV, 81% of their mean size (1.10 eV without RPBE)", "signs": "agree"}, "in_rev-vdW-DF2": {"bonded": "C to 1 Ir; F to 1 Al", "bonds_to_the_slab_Å": {"C2–Ir(s)": [2.2], "F41–Al(s)": [1.95]}, "own_bonds_Å": {"C2–C5": 1.54, "C5–C7": 1.52, "C5–C11": 1.53, "Al1–C15": 1.97, "C15–C18": 1.54, "C18–C20": 1.53, "C18–C24": 1.53, "Al1–C28": 1.97, "C28–C31": 1.54, "C31–C33": 1.53, "C31–C37": 1.53, "Al1–F41": 1.77}, "bader_charge_e": -0.47, "bader_charges_e": {"Al1": 2.29, "C2": -0.21, "C5": 0.07, "C7": 0.0, "C11": 0.02, "C15": -0.69, "C18": 0.09, "C20": 0.01, "C24": 0.01, "C28": -0.69, "C31": 0.07, "C33": 0.01, "C37": 0.01, "F41": -0.95}, "work_function_eV": {"clean": 5.18, "with_it": 4.48}, "d_band_centre_of_the_bonded_atoms_when_clean_eV": -1.7, "largest_move_of_a_slab_atom_Å": 0.25, "wavenumbers_cm-1": "23 33 34 43 59 66 68 76 91 97 104 113 127 141 152 164 172 193 222 240 244 250 253 257 264 274 313 327 338 366 381 392 411 429 485 536 581 605 629 656 678 784 793 803 807 878 897 903 931 931 935 937 938 948 951 995 1000 1007 1016 1056 1091 1140 1147 1165 1165 1172 1174 1178 1185 1273 1295 1297 1297 1302 1316 1335 1342 1345 1358 1360 1364 1387 1389 1393 1416 1423 1425 1432 1433 1437 1444 1446 1447 1449 1452 1456 2683 2726 2778 2823 2872 2890 2892 2895 2906 2911 2915 2921 2927 2928 2944 2950 2963 2971 2974 2981 2983 2987 2988 2990 2993 3004 3006", "poses_and_their_eV_above_it_on_the_structures_mesh": [["C to 1 Ir; F to 1 Al", 0.0], ["C to 1 Ir; F to 1 Al", 0.03], ["F to 1 Al", 0.4]], "structure_Å": "Al1 0.00 0.00 3.70; C2 0.29 2.05 2.13; H3 1.11 1.37 2.47; H4 -0.71 1.64 2.39; C5 0.50 3.40 2.85; H6 0.06 4.21 2.22; C7 1.98 3.70 3.07; H8 2.55 3.63 2.11; H9 2.13 4.72 3.46; H10 2.43 2.98 3.77; C11 -0.27 3.48 4.17; H12 -0.12 4.46 4.65; H13 -1.35 3.34 4.01; H14 0.07 2.71 4.88; C15 1.49 -0.09 4.99; H16 1.76 0.94 5.28; H17 1.01 -0.53 5.89; C18 2.77 -0.89 4.66; H19 3.42 -0.87 5.56; C20 2.46 -2.36 4.35; H21 1.87 -2.45 3.42; H22 1.90 -2.83 5.17; H23 3.39 -2.93 4.20; C24 3.55 -0.24 3.52; H25 4.50 -0.76 3.33; H26 3.78 0.82 3.72; H27 2.98 -0.30 2.57; C28 -1.89 0.10 4.22; H29 -1.97 -0.21 5.28; H30 -2.21 1.16 4.21; C31 -2.86 -0.73 3.37; H32 -2.67 -0.50 2.29; C33 -2.62 -2.23 3.56; H34 -2.79 -2.52 4.62; H35 -1.59 -2.53 3.30; H36 -3.31 -2.83 2.94; C37 -4.32 -0.38 3.64; H38 -4.52 0.69 3.46; H39 -4.59 -0.60 4.69; H40 -5.00 -0.97 3.00; F41 0.24 -0.89 2.19; Ir(s) 0.34 1.86 -0.07; Al(s) 0.31 -0.78 0.25"}, "run_times": ["a search for a fragment's poses with the learned potential PET-MAD (153 atoms): 2,216 s on 16 vCPUs (Intel Xeon).", "relaxations with a learned potential, and not DFT (153 atoms): 46 s on one shared H100.", "rev-vdW-DF2 relaxation of a slab, 5 runs (112 to 153 atoms): 81 to 1,033 s each on 16 vCPUs (AMD EPYC, Intel Xeon).", "rev-vdW-DF2 single point on a slab, with a search for lower electronic states, 3 runs (112 to 153 atoms): 55 to 534 s each on 16 vCPUs (AMD EPYC).", "r²SCAN+rVV10 single point on a slab, with a search for lower electronic states, 2 runs (112 to 153 atoms): 179 to 202 s each on 16 vCPUs (AMD EPYC).", "optB88-vdW single point on a slab, with a search for lower electronic states, 2 runs (112 to 153 atoms): 88 to 176 s each on 16 vCPUs (AMD EPYC, Intel Xeon).", "RPBE single point on a slab, with a search for lower electronic states, 2 runs (112 to 153 atoms): 48 to 84 s each on 16 vCPUs (AMD EPYC, Intel Xeon).", "rev-vdW-DF2 force constants of an adsorbate by finite differences in the DFT code, 7 runs (153 atoms): 1,050 to 2,546 s each on 16 vCPUs (AMD EPYC, Intel Xeon)."]}